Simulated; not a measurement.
{"formula": "Ti3MoZn2", "space_group": "P4/mmm", "property": "orbital make-up of the electronic states", "method": {"name": "r²SCAN, with Löwdin's projections of the states", "program": "our DFT code", "known_error": "In our tests on 61 crystals, our DFT code and VASP agreed within 0.05 eV on a centre and 1 point on a share nine times in ten, but another choice of orbitals often changes a share by 10 to 60% of itself, and typically moves a centre by 0.1 eV, or by 0.3 for an early metal's d and 0.7 for a metal's p."}, "notes": ["Our DFT code projects the states on free atoms' orbitals, made orthogonal by Löwdin's method, and our own script averages over energy, so counts and shares are approximate.", "A shell's centre is the mean energy of the middle 80% of its filled states, over all its element's atoms, and its marks are the means around their 10% and 90% points. Its count includes its share of the bonds, so a formally empty shell has one too.", "In our tests against measurement (in arXiv:1505.05245 and arXiv:2007.11150), r²SCAN put the d states of Zn and Cd 1.6 to 3.2 eV too high.", "Energies are from the Fermi level, and states are counted down to −17 eV. A shell may have gaps between its marks, so its centre is a mean and needn't be a level. Weight in a distant band can pull a mark far out, and the centre too.", "Densities of states are of both spins, and are converged to about 5%, except beside narrow peaks and in dips. Those at the Fermi level are averaged over about 0.1 eV, so beside a steep edge they take in its tail.", "The rest of the states lies in shells that aren't named, such as most elements' outer s, or in no orbital, as between the atoms. Most metals' empty p shells aren't projected on, so their neighbours' counts and shares take in part of that weight.", "The remaining notes are on the crystal's structure and ground state.", "r²SCAN can give a metal moments that are too large, or that the real one lacks, and can choose the wrong order."], "caution": "The crystal's structure or ground state is in some doubt; see the notes after the results.", "structure": {"cell": {"a": 3.194, "c": 9.179}, "sites": [["Ti", "1a", 0, 0, 0], ["Ti", "2g", 0, 0, 0.3404], ["Mo", "1d", 0.5, 0.5, 0.5], ["Zn", "2h", 0.5, 0.5, 0.1704]], "relaxed_in": "r²SCAN", "starting_structure": "a calculated one from the Alexandria database"}, "values": {"filled_shells": {"Ti 3d": {"electrons_per_atom": 3.0, "centre_eV": -1.42, "lower_mark_eV": -3.8, "upper_mark_eV": -0.3}, "Mo 4d": {"electrons_per_atom": 5.6, "centre_eV": -1.78, "lower_mark_eV": -3.3, "upper_mark_eV": -0.6}, "Zn 3d": {"electrons_per_atom": 9.9, "centre_eV": -7.19, "lower_mark_eV": -7.4, "upper_mark_eV": -7.0}}, "states_at_the_fermi_level_per_eV_per_atom": 0.81, "mean_states_per_eV_per_atom_in_ranges_from_the_fermi_level": {"−1.5 to 0 eV": 1.06, "−0.3 to 0 eV": 0.85, "0 to 0.3 eV": 0.73, "0 to 1.5 eV": 0.74}, "shares_at_the_fermi_level_percent": {"Ti 3d": 65, "Mo 4d": 14, "Zn 3d": 1, "the rest": 21}, "states_at_the_fermi_level_per_eV_per_atom_of_its_element": {"Ti 3d": 1.05, "Mo 4d": 0.68, "Zn 3d": 0.017}}, "ground_state": {"method": "r²SCAN", "program": "our DFT code", "energy_above_hull_meV_per_atom": 12, "magnetic_order": "antiferromagnetic"}, "notes_on_the_results": {"notes": ["Within 1.5 eV of the Fermi level the density of states, per eV and atom and averaged over about 0.1 eV, is highest (1.28) at −1.25 eV. It stays above half of that from −2.03 to +0.28 eV, which reaches beyond those 1.5 eV. Within 1.5 eV of the Fermi level it is lowest (0.46) at +0.60 eV.", "The remaining notes are on the crystal's structure and ground state.", "Another structure of this formula, one built by analogy with a form of Hf₃MoZn₂, in space group Cmmm, lies 10 meV per atom below the crystal.", "In its magnetic order, a distortion strains the crystal by up to 0.6%, which is averaged out in the structure that is given."]}, "run_times": {"this_property": ["Our DFT code, r²SCAN single point with density of states (12 atoms, 396 k-points, 2,541-point k-mesh for the density of states, spin-polarised): 62 s on 16 vCPUs (AMD EPYC)."]}}